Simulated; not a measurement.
{"material": "MgIn on H-terminated diamond(111)", "family": "contacts to diamond", "design": {"semiconductor": "diamond", "face": "(111)", "contact": "MgIn", "termination": "H"}, "name": "MgIn on H-terminated diamond(111)", "semiconductor": "diamond", "semiconductor_face": "(111)", "contact": "MgIn", "contact_structure": "relaxed from COD 1538230", "contact_space_group": "P4/mmm", "spin": "none, so any magnetic order is left out", "terminating_element": "H", "segregated_element": null, "method": "Periodic cells of alternating semiconductor and contact, each with two interfaces and its own orientation of the contact, which takes the strain. The learned potential PET-MAD chose each cell's endings and arrangement. Our DFT code then relaxed all but the semiconductor's middle in r²SCAN (PAW, 480 eV). A barrier joins r²SCAN's Fermi level to the bulk's HSE06 band edges through the electrostatic potential in that middle, with spin–orbit coupling in the valence edge. It and the interface energy are means of the cell's two interfaces. The interface energy is against the bulk semiconductor and the strained contact, whose strain energy is the learned potential's, at the chemical potentials given, which are in the middle of any range that is left free, and against the pure element for any added atoms. That with no reservoir has each cell at the potentials that favour it least, of those that the two crystals allow. A relaxation has settled once its forces are under 0.12 eV/Å and the next step promises under 0.03 eV, or once they are under 0.35 eV/Å and two steps have gained under 0.03 eV.", "check_against_measurements": {"summary": "This method failed its comparison with measurements on such contacts. Against published hole barriers of 38 contacts on bare or terminated diamond, it was 0.62 eV off (root mean square), and 0.31 eV too high on average. The difference between two contacts or terminations was 0.66 eV off, which ties with the 0.67 eV of predicting none. Compounds and interface energies are unchecked. That comparison came before terminated faces were made to keep their order, and a rerun of most of those cases was no better. The calculated gap is 5.30 eV, against a measured 5.47 (as quoted by Baumann and Nemanich, Journal of Applied Physics 83, 2072, 1998). So these values are this method's, and aren't known to be a real contact's.", "properties": {}}, "notes": ["the interface energy includes the added atoms' binding, against their own gas or crystal, so it can be negative", "every interface is clean and at 0 K; the search lets the outer 3 to 4 Å of each crystal mix, which for a reactive metal can take up most or all of the contact, as that may be only 11 Å thick", "the search is short and can miss the lowest arrangement, and the barriers have no image lowering or band bending", "the k-mesh is shifted to leave out the zone's centre, so states at a band's very edge aren't sampled; a negative barrier means that the Fermi level lies in the band, and its size is rough", "VASP supplied the band edges' small steps from the k-mesh to the true extrema, and the spin–orbit shift", "each face has one terminating atom for each of its outer atoms, and the search favoured arrangements that keep that layer on it under the contact"], "caution": "Some of these results are doubtful; see the notes after them.", "electron_barrier_eV": 4.82, "hole_barrier_eV": 0.48, "hse06_band_gap_eV": 5.3, "interface_energy_J_per_m2": -0.41, "interface_energy_with_no_reservoir_J_per_m2": -0.33, "values_are": "means over the cells", "cells_without_a_result": 0, "barrier_standard_error_eV": 0.07, "barrier_standard_error_is": "from the 0.14 eV by which such a contact's cells usually scatter", "chemical_potentials_against_the_elements_eV": {"C": 0.0, "Mg": -0.14, "In": -0.14}, "cells": [{"contact_face": "(100)", "contact_strains_percent": [-0.6, -2.1], "area_angstrom2": 54.9, "formula": "C200H20In20Mg16", "electron_barrier_eV": 4.81, "hole_barrier_eV": 0.48, "interface_energy_J_per_m2": -0.42, "k_mesh": [6, 2, 1], "largest_force_eV_per_angstrom": 0.174, "relaxation_settled": true, "thickest_mixed_layer_angstrom": 0.0, "contact_atoms": 36, "contact_atoms_over_3.6_angstrom_from_the_semiconductors": 36, "structure_from_the_learned_potential": {"lattice_angstrom": [[0.0, 4.361, 0.0], [-12.589, 0.0, 0.0], [-0.071, 0.44, 40.318]], "species": ["In", "In", "In", "In", "Mg", "Mg", "Mg", "Mg", "In", "In", "In", "In", "H", "H", "H", "H", "H", "H", "H", "H", "H", "H", "C", "C", "C", "C", "C", "C", "C", "C", "C", "C", "C", "C", "C", "C", "C", "C", "C", "C", "C", "C", "C", "C", "C", "C", "C", "C", "C", "C", "C", "C", "C", "C", "C", "C", "C", "C", "C", "C", "C", "C", "C", "C", "C", "C", "C", "C", "C", "C", "C", "C", "C", "C", "C", "C", "C", "C", "C", "C", "C", "C", "C", "C", "C", "C", "C", "C", "C", "C", "C", "C", "C", "C", "C", "C", "C", "C", "C", "C", "C", "C", "C", "C", "C", "C", "C", "C", "C", "C", "C", "C", "C", "C", "C", "C", "C", "C", "C", "C", "C", "C", "C", "C", "C", "C", "C", "C", "C", "C", "C", "C", "C", "C", "C", "C", "C", "C", "C", "C", "C", "C", "C", "C", "C", "C", "C", "C", "C", "C", "C", "C", "C", "C", "C", "C", "C", "C", "C", "C", "C", "C", "C", "C", "C", "C", "C", "C", "C", "C", "C", "C", "C", "C", "C", "C", "C", "C", "C", "C", "C", "C", "C", "C", "C", "C", "C", "C", "C", "C", "C", "C", "C", "C", "C", "C", "C", "C", "C", "C", "C", "C", "C", "C", "C", "C", "C", "C", "C", "C", "C", "C", "C", "C", "C", "C", "C", "C", "C", "C", "C", "C", "H", "H", "H", "H", "H", "H", "H", "H", "H", "H", "In", "In", "In", "In", "Mg", "Mg", "Mg", "Mg", "In", "In", "In", "In", "Mg", "Mg", "Mg", "Mg", "In", "In", "In", "In", "Mg", "Mg", "Mg", "Mg"], "cartesian_positions_angstrom": [[-5.0, 2.349, -17.976], [-8.149, 2.349, -17.96], [-1.852, 2.349, -17.96], [-11.295, 2.349, -17.942], [-6.585, 4.531, -16.31], [-3.436, 4.531, -16.31], [-9.733, 4.531, -16.28], [-0.289, 4.531, -16.279], [-5.014, 2.348, -14.79], [-8.153, 2.35, -14.769], [-1.874, 2.35, -14.767], [-11.308, 2.348, -14.741], [-5.036, 0.003, -11.605], [-10.071, -0.001, -11.6], [-7.55, 0.001, -11.603], [-3.779, 2.184, -11.605], [-2.517, 4.363, -11.609], [0.005, 4.359, -11.602], [-6.292, 2.178, -11.599], [-8.808, 2.184, -11.597], [-11.326, 2.179, -11.596], [-1.256, 2.182, -11.599], [-5.032, 0.002, -10.504], [-3.776, 2.182, -10.505], [-10.069, 4.359, -10.498], [-7.552, 0.001, -10.502], [-2.52, 4.364, -10.507], [-6.291, 2.179, -10.499], [-1.26, 2.181, -10.498], [-11.33, 2.179, -10.496], [-0.002, 4.359, -10.5], [-8.811, 2.184, -10.497], [-5.033, 2.91, -10.017], [-8.81, 0.729, -10.016], [-3.776, 0.729, -10.018], [-6.291, 0.725, -10.018], [-7.55, 2.908, -10.016], [-1.261, 0.726, -10.018], [-12.588, 2.905, -10.014], [-2.519, 2.91, -10.016], [-10.072, 2.905, -10.014], [-11.33, 0.724, -10.018], [-6.295, 0.727, -8.471], [-5.032, 2.906, -8.471], [-3.772, 0.726, -8.474], [-7.553, 2.904, -8.47], [-1.256, 0.727, -8.474], [-8.814, 0.723, -8.472], [-12.588, 2.908, -8.47], [-11.328, 0.725, -8.472], [-2.514, 2.907, -8.472], [-10.07, 2.906, -8.47], [-6.293, 3.633, -7.959], [-2.514, 1.453, -7.958], [0.002, 1.452, -7.958], [-3.772, 3.634, -7.96], [-5.032, 1.45, -7.959], [-11.327, 3.633, -7.955], [-8.811, 3.632, -7.958], [-10.069, 1.453, -7.959], [-1.258, 3.636, -7.957], [-7.557, 1.45, -7.958], [-12.589, 1.452, -6.417], [-2.517, 1.454, -6.418], [-6.294, 3.634, -6.418], [-3.777, 3.632, -6.421], [-5.038, 1.452, -6.418], [-11.329, 3.634, -6.415], [-8.813, 3.638, -6.42], [-10.07, 1.453, -6.418], [-1.26, 3.638, -6.418], [-7.554, 1.454, -6.418], [-1.259, 2.183, -5.906], [0.0, 4.359, -5.903], [-11.33, 2.18, -5.904], [-5.034, 4.36, -5.906], [-3.778, 2.179, -5.907], [-8.812, 2.184, -5.904], [-2.521, -0.0, -5.905], [-10.072, 4.361, -5.902], [-7.553, 0.0, -5.907], [-6.295, 2.182, -5.906], [-1.257, 2.179, -4.365], [-12.587, -0.003, -4.363], [-3.776, 2.177, -4.366], [-5.036, 4.362, -4.366], [-8.809, 2.178, -4.364], [-11.325, 2.178, -4.364], [-2.516, -0.003, -4.366], [-10.069, 4.359, -4.362], [-7.549, -0.0, -4.367], [-6.292, 2.182, -4.365], [-3.775, 0.724, -3.852], [-5.032, 2.908, -3.851], [-1.258, 0.725, -3.851], [-2.517, 2.904, -3.852], [-11.328, 0.724, -3.85], [0.003, 2.903, -3.852], [-8.809, 0.725, -3.851], [-10.066, 2.905, -3.851], [-6.293, 0.728, -3.85], [-7.552, 2.908, -3.851], [-3.777, 0.727, -2.313], [-5.036, 2.907, -2.313], [-1.259, 0.727, -2.313], [-2.518, 2.907, -2.313], [-11.33, 0.727, -2.313], [0.0, 2.907, -2.313], [-8.812, 0.727, -2.313], [-10.071, 2.907, -2.313], [-6.294, 0.727, -2.313], [-7.553, 2.907, -2.313], [-2.518, 1.454, -1.799], [-3.777, 3.634, -1.799], [0.0, 1.454, -1.799], [-1.259, 3.634, -1.799], [-10.071, 1.454, -1.799], [-11.33, 3.634, -1.799], [-7.553, 1.454, -1.799], [-8.812, 3.634, -1.799], [-5.036, 1.454, -1.799], [-6.294, 3.634, -1.799], [-2.518, 1.454, -0.257], [-3.777, 3.634, -0.257], [0.0, 1.454, -0.257], [-1.259, 3.634, -0.257], [-10.071, 1.454, -0.257], [-11.33, 3.634, -0.257], [-7.553, 1.454, -0.257], [-8.812, 3.634, -0.257], [-5.036, 1.454, -0.257], [-6.294, 3.634, -0.257], [-1.259, 2.18, 0.257], [-2.518, 4.361, 0.257], [-11.33, 2.18, 0.257], [0.0, 4.361, 0.257], [-8.812, 2.18, 0.257], [-10.071, 4.361, 0.257], [-6.294, 2.18, 0.257], [-7.553, 4.361, 0.257], [-3.777, 2.18, 0.257], [-5.036, 4.361, 0.257], [-1.259, 2.18, 1.799], [-2.518, 4.361, 1.799], [-11.33, 2.18, 1.799], [0.0, 4.361, 1.799], [-8.812, 2.18, 1.799], [-10.071, 4.361, 1.799], [-6.294, 2.18, 1.799], [-7.553, 4.361, 1.799], [-3.777, 2.18, 1.799], [-5.036, 4.361, 1.799], [0.0, 2.907, 2.313], [-1.259, 0.727, 2.313], [-10.071, 2.907, 2.313], [-11.33, 0.727, 2.313], [-7.553, 2.907, 2.313], [-8.812, 0.727, 2.313], [-5.036, 2.907, 2.313], [-6.294, 0.727, 2.313], [-2.518, 2.907, 2.313], [-3.777, 0.727, 2.313], [-0.001, 2.911, 3.852], [-1.259, 0.728, 3.85], [-10.071, 2.91, 3.851], [-11.33, 0.731, 3.852], [-7.554, 2.911, 3.852], [-8.813, 0.73, 3.851], [-5.037, 2.91, 3.851], [-6.294, 0.728, 3.852], [-2.518, 2.909, 3.85], [-3.778, 0.728, 3.851], [-0.001, 1.456, 4.365], [-10.07, 1.457, 4.361], [-2.518, 1.455, 4.363], [-1.261, 3.635, 4.367], [-5.036, 1.456, 4.364], [-11.329, 3.637, 4.363], [-7.554, 1.456, 4.36], [-8.813, 3.638, 4.364], [-6.295, 3.636, 4.365], [-3.777, 3.634, 4.363], [-12.59, 1.456, 5.906], [-2.518, 1.455, 5.905], [-10.072, 1.454, 5.902], [-1.259, 3.636, 5.908], [-5.037, 1.456, 5.905], [-7.551, 1.455, 5.901], [-8.812, 3.634, 5.905], [-11.331, 3.636, 5.905], [-3.78, 3.635, 5.904], [-6.297, 3.635, 5.904], [-1.26, 2.182, 6.42], [-8.812, 2.18, 6.419], [-11.33, 2.182, 6.419], [-3.777, 2.181, 6.422], [-6.295, 2.183, 6.42], [-10.071, 0.001, 6.419], [-7.554, 0.002, 6.42], [-2.52, 0.001, 6.423], [-5.039, 0.001, 6.421], [0.0, 0.002, 6.422], [-1.256, 2.177, 7.963], [-11.328, 2.18, 7.962], [-8.816, 2.179, 7.964], [-12.588, -0.002, 7.965], [-6.298, 2.182, 7.963], [-10.07, -0.003, 7.964], [-3.779, 2.183, 7.966], [-7.556, -0.002, 7.965], [-5.036, 0.004, 7.965], [-2.516, 0.002, 7.967], [-10.071, 2.906, 8.452], [-11.329, 0.726, 8.447], [-8.814, 0.727, 8.454], [0.002, 2.906, 8.448], [-5.04, 2.911, 8.446], [-1.256, 0.724, 8.451], [-3.776, 0.727, 8.447], [-2.515, 2.908, 8.448], [-7.558, 2.905, 8.448], [-6.297, 0.728, 8.446], [-10.068, 2.903, 9.552], [0.003, 2.913, 9.548], [-8.809, 0.728, 9.555], [-11.322, 0.724, 9.548], [-5.038, 2.912, 9.547], [-1.258, 0.722, 9.552], [-2.517, 2.907, 9.549], [-3.774, 0.724, 9.549], [-7.561, 2.906, 9.548], [-6.298, 0.73, 9.548], [-5.06, 2.786, 12.682], [-1.904, 2.783, 12.71], [-8.215, 2.783, 12.713], [-11.353, 2.784, 12.734], [-3.488, 0.605, 14.218], [-6.632, 0.605, 14.22], [-0.34, 0.604, 14.25], [-9.779, 0.604, 14.252], [-5.062, 2.784, 15.88], [-1.917, 2.784, 15.897], [-8.208, 2.784, 15.899], [-11.357, 2.784, 15.914], [-6.637, 0.608, 17.504], [-9.784, 0.608, 17.524], [-0.345, 0.608, 17.523], [-3.492, 0.608, 17.504], [-5.065, 2.788, 19.116], [-8.212, 2.788, 19.128], [-11.36, 2.788, 19.14], [-1.918, 2.788, 19.128], [-6.644, 0.61, 20.733], [-9.791, 0.61, 20.753], [-0.348, 0.61, 20.753], [-3.495, 0.61, 20.733]]}, "structure_relaxed_in_r2scan": {"lattice_angstrom": [[0.0, 4.361, 0.0], [-12.589, 0.0, 0.0], [-0.059, 0.432, 40.288]], "species": ["In", "In", "In", "In", "Mg", "Mg", "Mg", "Mg", "In", "In", "In", "In", "H", "H", "H", "H", "H", "H", "H", "H", "H", "H", "C", "C", "C", "C", "C", "C", "C", "C", "C", "C", "C", "C", "C", "C", "C", "C", "C", "C", "C", "C", "C", "C", "C", "C", "C", "C", "C", "C", "C", "C", "C", "C", "C", "C", "C", "C", "C", "C", "C", "C", "C", "C", "C", "C", "C", "C", "C", "C", "C", "C", "C", "C", "C", "C", "C", "C", "C", "C", "C", "C", "C", "C", "C", "C", "C", "C", "C", "C", "C", "C", "C", "C", "C", "C", "C", "C", "C", "C", "C", "C", "C", "C", "C", "C", "C", "C", "C", "C", "C", "C", "C", "C", "C", "C", "C", "C", "C", "C", "C", "C", "C", "C", "C", "C", "C", "C", "C", "C", "C", "C", "C", "C", "C", "C", "C", "C", "C", "C", "C", "C", "C", "C", "C", "C", "C", "C", "C", "C", "C", "C", "C", "C", "C", "C", "C", "C", "C", "C", "C", "C", "C", "C", "C", "C", "C", "C", "C", "C", "C", "C", "C", "C", "C", "C", "C", "C", "C", "C", "C", "C", "C", "C", "C", "C", "C", "C", "C", "C", "C", "C", "C", "C", "C", "C", "C", "C", "C", "C", "C", "C", "C", "C", "C", "C", "C", "C", "C", "C", "C", "C", "C", "C", "C", "C", "C", "C", "C", "C", "C", "C", "H", "H", "H", "H", "H", "H", "H", "H", "H", "H", "In", "In", "In", "In", "Mg", "Mg", "Mg", "Mg", "In", "In", "In", "In", "Mg", "Mg", "Mg", "Mg", "In", "In", "In", "In", "Mg", "Mg", "Mg", "Mg"], "cartesian_positions_angstrom": [[-5.005, 2.356, -17.93], [-8.152, 2.356, -17.929], [-1.857, 2.356, -17.928], [-11.299, 2.356, -17.928], [-6.58, 4.536, -16.289], [-3.432, 4.536, -16.289], [-9.726, 4.536, -16.284], [-0.285, 4.536, -16.284], [-5.007, 2.355, -14.693], [-8.152, 2.355, -14.691], [-1.862, 2.356, -14.69], [-11.301, 2.356, -14.69], [-5.034, 0.002, -11.633], [-10.07, 0.002, -11.627], [-7.557, 0.003, -11.63], [-3.776, 2.182, -11.626], [-2.523, 4.363, -11.63], [-0.009, 4.364, -11.627], [-6.296, 2.183, -11.626], [-8.815, 2.185, -11.627], [-11.334, 2.18, -11.628], [-1.266, 2.183, -11.624], [-5.037, 0.004, -10.528], [-3.78, 2.183, -10.521], [-10.071, 4.364, -10.522], [-7.556, 0.003, -10.526], [-2.519, 4.364, -10.526], [-6.295, 2.181, -10.521], [-1.261, 2.184, -10.518], [-11.331, 2.182, -10.522], [-0.002, 4.363, -10.522], [-8.811, 2.184, -10.522], [-5.038, 2.912, -10.034], [-8.813, 0.731, -10.035], [-3.779, 0.729, -10.036], [-6.296, 0.727, -10.035], [-7.552, 2.911, -10.035], [-1.261, 0.73, -10.036], [-12.589, 2.909, -10.034], [-2.521, 2.911, -10.038], [-10.072, 2.909, -10.036], [-11.331, 0.728, -10.034], [-6.296, 0.729, -8.486], [-5.038, 2.908, -8.483], [-3.777, 0.73, -8.485], [-7.552, 2.908, -8.485], [-1.256, 0.728, -8.484], [-8.814, 0.727, -8.484], [-12.589, 2.908, -8.484], [-11.329, 0.726, -8.484], [-2.519, 2.908, -8.486], [-10.07, 2.91, -8.485], [-6.296, 3.638, -7.973], [-2.516, 1.454, -7.97], [0.004, 1.455, -7.971], [-3.779, 3.636, -7.972], [-5.038, 1.454, -7.972], [-11.33, 3.634, -7.971], [-8.81, 3.634, -7.972], [-10.072, 1.456, -7.972], [-1.26, 3.635, -7.969], [-7.554, 1.454, -7.974], [-12.589, 1.455, -6.428], [-2.519, 1.455, -6.426], [-6.297, 3.636, -6.431], [-3.779, 3.634, -6.428], [-5.039, 1.456, -6.43], [-11.33, 3.636, -6.428], [-8.813, 3.637, -6.429], [-10.071, 1.455, -6.429], [-1.262, 3.636, -6.425], [-7.556, 1.455, -6.431], [-1.259, 2.181, -5.913], [-0.001, 4.362, -5.914], [-11.33, 2.182, -5.914], [-5.038, 4.363, -5.918], [-3.78, 2.18, -5.914], [-8.813, 2.184, -5.915], [-2.522, 0.001, -5.913], [-10.072, 4.362, -5.914], [-7.554, 0.002, -5.917], [-6.298, 2.183, -5.916], [-1.26, 2.181, -4.37], [-12.591, 0.001, -4.37], [-3.777, 2.18, -4.371], [-5.036, 4.362, -4.374], [-8.813, 2.181, -4.372], [-11.33, 2.182, -4.372], [-2.517, -0.001, -4.37], [-10.072, 4.361, -4.371], [-7.555, 0.001, -4.375], [-6.296, 2.182, -4.373], [-3.776, 0.726, -3.856], [-5.036, 2.908, -3.856], [-1.26, 0.729, -3.854], [-2.519, 2.906, -3.855], [-11.331, 0.728, -3.856], [-0.001, 2.908, -3.856], [-8.813, 0.727, -3.855], [-10.072, 2.908, -3.855], [-6.296, 0.728, -3.856], [-7.555, 2.909, -3.855], [-3.777, 0.727, -2.313], [-5.036, 2.907, -2.313], [-1.259, 0.727, -2.313], [-2.518, 2.907, -2.313], [-11.33, 0.727, -2.313], [0.0, 2.907, -2.313], [-8.812, 0.727, -2.313], [-10.071, 2.907, -2.313], [-6.294, 0.727, -2.313], [-7.553, 2.907, -2.313], [-2.518, 1.454, -1.799], [-3.777, 3.634, -1.799], [0.0, 1.454, -1.799], [-1.259, 3.634, -1.799], [-10.071, 1.454, -1.799], [-11.33, 3.634, -1.799], [-7.553, 1.454, -1.799], [-8.812, 3.634, -1.799], [-5.036, 1.454, -1.799], [-6.294, 3.634, -1.799], [-2.518, 1.454, -0.257], [-3.777, 3.634, -0.257], [0.0, 1.454, -0.257], [-1.259, 3.634, -0.257], [-10.071, 1.454, -0.257], [-11.33, 3.634, -0.257], [-7.553, 1.454, -0.257], [-8.812, 3.634, -0.257], [-5.036, 1.454, -0.257], [-6.294, 3.634, -0.257], [-1.259, 2.18, 0.257], [-2.518, 4.361, 0.257], [-11.33, 2.18, 0.257], [0.0, 4.361, 0.257], [-8.812, 2.18, 0.257], [-10.071, 4.361, 0.257], [-6.294, 2.18, 0.257], [-7.553, 4.361, 0.257], [-3.777, 2.18, 0.257], [-5.036, 4.361, 0.257], [-1.259, 2.18, 1.799], [-2.518, 4.361, 1.799], [-11.33, 2.18, 1.799], [0.0, 4.361, 1.799], [-8.812, 2.18, 1.799], [-10.071, 4.361, 1.799], [-6.294, 2.18, 1.799], [-7.553, 4.361, 1.799], [-3.777, 2.18, 1.799], [-5.036, 4.361, 1.799], [0.0, 2.907, 2.313], [-1.259, 0.727, 2.313], [-10.071, 2.907, 2.313], [-11.33, 0.727, 2.313], [-7.553, 2.907, 2.313], [-8.812, 0.727, 2.313], [-5.036, 2.907, 2.313], [-6.294, 0.727, 2.313], [-2.518, 2.907, 2.313], [-3.777, 0.727, 2.313], [0.001, 2.907, 3.856], [-1.258, 0.726, 3.855], [-10.071, 2.908, 3.854], [-11.33, 0.726, 3.856], [-7.552, 2.908, 3.855], [-8.811, 0.727, 3.854], [-5.035, 2.908, 3.856], [-6.294, 0.728, 3.856], [-2.516, 2.907, 3.856], [-3.776, 0.726, 3.856], [-0.0, 1.453, 4.371], [-10.07, 1.454, 4.368], [-2.517, 1.453, 4.368], [-1.258, 3.634, 4.371], [-5.034, 1.454, 4.369], [-11.328, 3.634, 4.371], [-7.553, 1.454, 4.369], [-8.812, 3.634, 4.37], [-6.294, 3.635, 4.371], [-3.775, 3.634, 4.369], [-12.589, 1.454, 5.915], [-2.517, 1.453, 5.912], [-10.071, 1.454, 5.912], [-1.257, 3.636, 5.915], [-5.036, 1.455, 5.912], [-7.553, 1.453, 5.912], [-8.81, 3.633, 5.914], [-11.329, 3.634, 5.914], [-3.777, 3.635, 5.913], [-6.293, 3.634, 5.915], [-1.259, 2.182, 6.424], [-8.811, 2.178, 6.426], [-11.33, 2.18, 6.425], [-3.777, 2.18, 6.424], [-6.295, 2.18, 6.424], [-10.07, 0.0, 6.426], [-7.552, 0.0, 6.427], [-2.517, 0.0, 6.426], [-5.036, 0.002, 6.425], [0.003, 0.001, 6.428], [-1.257, 2.183, 7.976], [-11.327, 2.182, 7.976], [-8.814, 2.183, 7.977], [-12.587, 0.002, 7.978], [-6.294, 2.183, 7.975], [-10.07, 0.002, 7.977], [-3.776, 2.184, 7.976], [-7.556, 0.001, 7.977], [-5.036, 0.004, 7.975], [-2.517, 0.003, 7.978], [-10.071, 2.911, 8.467], [-11.329, 0.729, 8.465], [-8.813, 0.73, 8.466], [0.002, 2.908, 8.464], [-5.035, 2.911, 8.458], [-1.258, 0.729, 8.463], [-3.776, 0.73, 8.461], [-2.516, 2.91, 8.459], [-7.554, 2.908, 8.463], [-6.296, 0.728, 8.461], [-10.069, 2.914, 9.573], [-0.002, 2.902, 9.569], [-8.82, 0.731, 9.57], [-11.337, 0.729, 9.57], [-5.034, 2.909, 9.564], [-1.259, 0.728, 9.567], [-2.518, 2.914, 9.565], [-3.775, 0.736, 9.565], [-7.552, 2.908, 9.568], [-6.297, 0.722, 9.565], [-5.062, 2.785, 12.647], [-1.913, 2.786, 12.647], [-8.211, 2.786, 12.647], [-11.356, 2.787, 12.65], [-3.489, 0.605, 14.24], [-6.636, 0.605, 14.24], [-0.342, 0.605, 14.245], [-9.783, 0.606, 14.245], [-5.064, 2.786, 15.886], [-1.917, 2.786, 15.886], [-8.21, 2.786, 15.886], [-11.358, 2.786, 15.887], [-6.638, 0.606, 17.502], [-9.785, 0.606, 17.507], [-0.344, 0.606, 17.507], [-3.491, 0.606, 17.502], [-5.064, 2.787, 19.121], [-8.212, 2.787, 19.122], [-11.359, 2.787, 19.124], [-1.917, 2.787, 19.123], [-6.637, 0.607, 20.737], [-9.784, 0.607, 20.742], [-0.343, 0.607, 20.743], [-3.49, 0.607, 20.738]]}}, {"contact_face": "(001)", "contact_strains_percent": [-0.3, -4.1], "area_angstrom2": 49.4, "formula": "C180H18In20Mg15", "electron_barrier_eV": 4.85, "hole_barrier_eV": 0.45, "interface_energy_J_per_m2": -0.45, "k_mesh": [6, 2, 1], "largest_force_eV_per_angstrom": 0.088, "relaxation_settled": true, "thickest_mixed_layer_angstrom": 0.0, "contact_atoms": 35, "contact_atoms_over_3.6_angstrom_from_the_semiconductors": 35, "structure_from_the_learned_potential": {"lattice_angstrom": [[0.0, 4.361, 0.0], [-11.33, -2.18, 0.0], [-5.062, -1.555, 41.287]], "species": ["Mg", "Mg", "Mg", "Mg", "Mg", "In", "In", "In", "In", "In", "H", "H", "H", "H", "H", "H", "H", "H", "H", "C", "C", "C", "C", "C", "C", "C", "C", "C", "C", "C", "C", "C", "C", "C", "C", "C", "C", "C", "C", "C", "C", "C", "C", "C", "C", "C", "C", "C", "C", "C", "C", "C", "C", "C", "C", "C", "C", "C", "C", "C", "C", "C", "C", "C", "C", "C", "C", "C", "C", "C", "C", "C", "C", "C", "C", "C", "C", "C", "C", "C", "C", "C", "C", "C", "C", "C", "C", "C", "C", "C", "C", "C", "C", "C", "C", "C", "C", "C", "C", "C", "C", "C", "C", "C", "C", "C", "C", "C", "C", "C", "C", "C", "C", "C", "C", "C", "C", "C", "C", "C", "C", "C", "C", "C", "C", "C", "C", "C", "C", "C", "C", "C", "C", "C", "C", "C", "C", "C", "C", "C", "C", "C", "C", "C", "C", "C", "C", "C", "C", "C", "C", "C", "C", "C", "C", "C", "C", "C", "C", "C", "C", "C", "C", "C", "C", "C", "C", "C", "C", "C", "C", "C", "C", "C", "C", "C", "C", "C", "C", "C", "C", "C", "C", "C", "C", "C", "C", "C", "C", "C", "C", "C", "C", "C", "C", "C", "C", "C", "C", "H", "H", "H", "H", "H", "H", "H", "H", "H", "In", "In", "In", "In", "In", "Mg", "Mg", "Mg", "Mg", "Mg", "In", "In", "In", "In", "In", "Mg", "Mg", "Mg", "Mg", "Mg", "In", "In", "In", "In", "In"], "cartesian_positions_angstrom": [[-6.479, -1.066, -17.223], [-4.213, 1.115, -17.223], [-11.011, -1.065, -17.224], [-1.947, 3.296, -17.223], [-8.745, 1.115, -17.224], [-6.481, 1.113, -14.921], [-11.012, 1.114, -14.922], [-1.949, 1.114, -14.92], [-4.215, 3.295, -14.921], [-8.747, -1.065, -14.92], [-10.063, 0.004, -11.605], [-2.524, 0.008, -11.612], [-8.806, 2.181, -11.607], [-6.29, 2.187, -11.607], [-1.253, 2.19, -11.612], [-3.781, 2.186, -11.609], [-5.034, 0.001, -11.604], [-0.0, 4.365, -11.608], [-7.541, 0.003, -11.608], [-10.069, -0.0, -10.505], [-6.29, 2.186, -10.508], [-2.522, 0.006, -10.511], [-8.809, 2.182, -10.507], [-1.258, 2.186, -10.511], [-7.545, 0.004, -10.508], [-3.778, 2.187, -10.508], [-5.031, 0.005, -10.504], [-11.332, 2.185, -10.507], [-3.776, 0.736, -10.022], [-1.263, 0.731, -10.023], [-5.034, 2.914, -10.022], [-2.518, 2.914, -10.024], [-6.288, 0.734, -10.024], [-7.55, 2.912, -10.025], [-11.327, 0.729, -10.021], [-10.069, -1.454, -10.022], [-8.808, 0.726, -10.024], [-3.778, 0.726, -8.478], [-5.036, 2.908, -8.477], [-2.515, 2.907, -8.482], [-6.295, 0.724, -8.481], [-10.067, -1.454, -8.48], [-11.328, 0.729, -8.477], [-7.555, 2.906, -8.48], [-1.256, 0.728, -8.479], [-8.812, 0.726, -8.48], [-3.773, 3.632, -7.967], [-5.038, 1.453, -7.964], [-1.258, 3.636, -7.967], [-2.517, 1.453, -7.968], [-11.325, -0.727, -7.967], [-6.297, -0.728, -7.965], [-8.811, -0.726, -7.966], [-10.069, 1.455, -7.966], [-7.553, 1.453, -7.967], [-1.255, 3.638, -6.425], [-3.775, 3.633, -6.422], [0.0, 1.456, -6.424], [-5.033, 1.454, -6.42], [-10.068, 1.455, -6.424], [-6.291, -0.729, -6.422], [-2.516, 1.454, -6.423], [-8.806, -0.725, -6.422], [-7.552, 1.455, -6.423], [-2.516, -0.0, -5.909], [-1.258, 2.184, -5.911], [-11.327, 2.183, -5.909], [-10.069, -0.0, -5.91], [-5.033, -0.0, -5.908], [-3.773, 2.18, -5.909], [-8.811, 2.182, -5.908], [-6.292, 2.18, -5.909], [-7.547, 0.002, -5.909], [-1.263, 2.178, -4.372], [-11.332, 2.178, -4.371], [-2.52, 0.002, -4.369], [-10.071, 0.003, -4.371], [-3.778, 2.177, -4.369], [-5.037, -0.0, -4.366], [-6.29, 2.183, -4.37], [-7.552, 0.0, -4.37], [-8.811, 2.181, -4.37], [-5.032, 2.907, -3.854], [-2.521, 2.908, -3.858], [-3.779, 0.726, -3.854], [-0.004, 2.904, -3.857], [-1.259, 0.726, -3.856], [-8.81, 0.725, -3.854], [-10.074, -1.453, -3.858], [-6.294, 0.73, -3.857], [-7.551, -1.454, -3.854], [-5.036, 2.907, -2.313], [-2.518, 2.907, -2.313], [-3.777, 0.727, -2.313], [0.0, 2.907, -2.313], [-1.259, 0.727, -2.313], [-8.812, 0.727, -2.313], [-10.071, -1.454, -2.313], [-6.294, 0.727, -2.313], [-7.553, -1.454, -2.313], [-3.777, -0.727, -1.799], [-1.259, 3.634, -1.799], [-2.518, 1.454, -1.799], [-10.071, 1.454, -1.799], [0.0, 1.454, -1.799], [-7.553, 1.454, -1.799], [-8.812, -0.727, -1.799], [-5.036, 1.454, -1.799], [-6.294, -0.727, -1.799], [-3.777, -0.727, -0.257], [-1.259, 3.634, -0.257], [-2.518, 1.454, -0.257], [-10.071, 1.454, -0.257], [0.0, 1.454, -0.257], [-7.553, 1.454, -0.257], [-8.812, -0.727, -0.257], [-5.036, 1.454, -0.257], [-6.294, -0.727, -0.257], [-2.518, 0.0, 0.257], [0.0, 4.361, 0.257], [-1.259, 2.18, 0.257], [-8.812, 2.18, 0.257], [-10.071, 0.0, 0.257], [-6.294, 2.18, 0.257], [-7.553, 0.0, 0.257], [-3.777, 2.18, 0.257], [-5.036, 0.0, 0.257], [-2.518, 0.0, 1.799], [0.0, 4.361, 1.799], [-1.259, 2.18, 1.799], [-8.812, 2.18, 1.799], [-10.071, 0.0, 1.799], [-6.294, 2.18, 1.799], [-7.553, 0.0, 1.799], [-3.777, 2.18, 1.799], [-5.036, 0.0, 1.799], [-1.259, 0.727, 2.313], [-10.071, -1.454, 2.313], [0.0, 2.907, 2.313], [-7.553, -1.454, 2.313], [-8.812, 0.727, 2.313], [-5.036, 2.907, 2.313], [-6.294, 0.727, 2.313], [-2.518, 2.907, 2.313], [-3.777, 0.727, 2.313], [-1.258, 0.726, 3.855], [-10.069, -1.453, 3.855], [0.002, 2.908, 3.856], [-7.554, -1.455, 3.855], [-8.815, 0.728, 3.856], [-5.036, 2.907, 3.856], [-6.297, 0.726, 3.855], [-2.517, 2.908, 3.858], [-3.776, 0.725, 3.857], [-6.296, -0.728, 4.365], [-5.037, 1.452, 4.365], [-2.517, 1.452, 4.37], [-7.555, 1.453, 4.366], [-3.777, -0.728, 4.372], [-8.811, -0.726, 4.366], [-1.257, 3.634, 4.37], [-10.071, 1.456, 4.365], [-11.328, -0.727, 4.363], [-3.777, -0.726, 5.912], [-8.812, -0.724, 5.906], [-5.034, 1.451, 5.906], [-2.518, 1.456, 5.911], [-7.551, 1.453, 5.906], [-1.263, 3.633, 5.911], [-6.294, -0.728, 5.905], [-10.072, 1.456, 5.907], [-11.329, -0.726, 5.904], [-10.07, 0.002, 6.421], [-7.552, 0.0, 6.421], [-8.809, 2.18, 6.419], [-1.258, 2.18, 6.42], [-3.778, 2.181, 6.42], [-6.292, 2.179, 6.42], [-2.519, 0.003, 6.42], [-11.333, 2.181, 6.419], [-5.036, -0.001, 6.421], [-10.068, 0.004, 7.97], [-7.552, -0.001, 7.968], [-5.038, -0.0, 7.967], [-6.296, 2.177, 7.967], [-8.81, 2.182, 7.967], [-1.26, 2.186, 7.968], [-3.78, 2.18, 7.966], [-11.328, 2.185, 7.968], [-2.52, 0.004, 7.966], [-6.295, 0.726, 8.45], [-5.039, 2.907, 8.447], [-10.067, -1.451, 8.452], [-7.55, -1.453, 8.448], [-11.328, 0.729, 8.454], [-2.521, 2.909, 8.45], [-8.809, 0.729, 8.453], [-1.26, 0.731, 8.452], [-3.78, 0.727, 8.45], [-11.321, 0.726, 9.553], [-5.036, 2.911, 9.546], [-6.295, 0.725, 9.55], [-10.073, -1.451, 9.553], [-7.553, -1.455, 9.548], [-8.808, 0.731, 9.553], [-1.262, 0.73, 9.553], [-2.516, 2.902, 9.552], [-3.775, 0.722, 9.55], [-2.477, 3.918, 12.869], [-7.009, -0.444, 12.873], [-9.275, 1.737, 12.874], [-4.743, 1.736, 12.874], [-0.212, 1.736, 12.875], [-2.474, 1.737, 15.176], [-4.74, -0.444, 15.176], [-7.006, 1.737, 15.177], [-9.272, -0.444, 15.177], [-0.209, 3.917, 15.177], [-4.736, 1.734, 17.399], [-2.47, 3.914, 17.399], [-9.268, 1.734, 17.4], [-7.002, -0.446, 17.4], [-0.204, 1.734, 17.4], [-4.738, -0.442, 19.62], [-2.472, 1.739, 19.62], [-9.27, -0.442, 19.62], [-7.004, 1.739, 19.62], [-0.206, 3.919, 19.62], [-4.739, 1.737, 21.84], [-2.473, 3.917, 21.84], [-9.271, 1.737, 21.84], [-7.005, -0.444, 21.84], [-0.207, 1.737, 21.84]]}, "structure_relaxed_in_r2scan": {"lattice_angstrom": [[0.0, 4.361, 0.0], [-11.33, -2.18, 0.0], [-5.061, -1.559, 41.411]], "species": ["Mg", "Mg", "Mg", "Mg", "Mg", "In", "In", "In", "In", "In", "H", "H", "H", "H", "H", "H", "H", "H", "H", "C", "C", "C", "C", "C", "C", "C", "C", "C", "C", "C", "C", "C", "C", "C", "C", "C", "C", "C", "C", "C", "C", "C", "C", "C", "C", "C", "C", "C", "C", "C", "C", "C", "C", "C", "C", "C", "C", "C", "C", "C", "C", "C", "C", "C", "C", "C", "C", "C", "C", "C", "C", "C", "C", "C", "C", "C", "C", "C", "C", "C", "C", "C", "C", "C", "C", "C", "C", "C", "C", "C", "C", "C", "C", "C", "C", "C", "C", "C", "C", "C", "C", "C", "C", "C", "C", "C", "C", "C", "C", "C", "C", "C", "C", "C", "C", "C", "C", "C", "C", "C", "C", "C", "C", "C", "C", "C", "C", "C", "C", "C", "C", "C", "C", "C", "C", "C", "C", "C", "C", "C", "C", "C", "C", "C", "C", "C", "C", "C", "C", "C", "C", "C", "C", "C", "C", "C", "C", "C", "C", "C", "C", "C", "C", "C", "C", "C", "C", "C", "C", "C", "C", "C", "C", "C", "C", "C", "C", "C", "C", "C", "C", "C", "C", "C", "C", "C", "C", "C", "C", "C", "C", "C", "C", "C", "C", "C", "C", "C", "C", "H", "H", "H", "H", "H", "H", "H", "H", "H", "In", "In", "In", "In", "In", "Mg", "Mg", "Mg", "Mg", "Mg", "In", "In", "In", "In", "In", "Mg", "Mg", "Mg", "Mg", "Mg", "In", "In", "In", "In", "In"], "cartesian_positions_angstrom": [[-6.479, -1.064, -17.243], [-4.213, 1.117, -17.243], [-11.011, -1.064, -17.244], [-1.948, 3.297, -17.243], [-8.745, 1.117, -17.243], [-6.48, 1.116, -14.937], [-11.012, 1.116, -14.938], [-1.949, 1.116, -14.937], [-4.214, 3.297, -14.937], [-8.746, -1.064, -14.937], [-10.073, 0.002, -11.617], [-2.517, -0.001, -11.616], [-8.813, 2.182, -11.615], [-6.294, 2.18, -11.616], [-1.261, 2.181, -11.616], [-3.776, 2.178, -11.617], [-5.036, -0.0, -11.617], [0.0, 4.363, -11.617], [-7.556, 0.0, -11.615], [-10.072, 0.003, -10.514], [-6.294, 2.179, -10.513], [-2.517, -0.0, -10.513], [-8.813, 2.182, -10.512], [-1.26, 2.18, -10.512], [-7.555, -0.0, -10.512], [-3.776, 2.179, -10.514], [-5.037, -0.001, -10.514], [-11.329, 2.182, -10.514], [-3.777, 0.725, -10.028], [-1.258, 0.727, -10.027], [-5.035, 2.906, -10.027], [-2.519, 2.907, -10.026], [-6.296, 0.726, -10.026], [-7.553, 2.907, -10.026], [-11.332, 0.728, -10.027], [-10.071, -1.451, -10.027], [-8.813, 0.729, -10.026], [-3.776, 0.728, -8.479], [-5.035, 2.908, -8.478], [-2.518, 2.908, -8.477], [-6.294, 0.728, -8.477], [-10.073, -1.453, -8.478], [-11.331, 0.727, -8.478], [-7.554, 2.909, -8.477], [-1.26, 0.727, -8.478], [-8.813, 0.728, -8.477], [-3.777, 3.636, -7.965], [-5.035, 1.455, -7.965], [-1.26, 3.635, -7.965], [-2.518, 1.455, -7.964], [-11.332, -0.726, -7.965], [-6.294, -0.725, -7.965], [-8.814, -0.726, -7.966], [-10.073, 1.454, -7.966], [-7.554, 1.455, -7.964], [-1.26, 3.634, -6.423], [-3.777, 3.636, -6.423], [0.0, 1.454, -6.424], [-5.036, 1.455, -6.424], [-10.071, 1.455, -6.424], [-6.295, -0.725, -6.423], [-2.518, 1.455, -6.423], [-8.813, -0.726, -6.424], [-7.552, 1.454, -6.423], [-2.518, 0.002, -5.91], [-1.259, 2.181, -5.909], [-11.331, 2.181, -5.911], [-10.072, 0.002, -5.91], [-5.036, 0.002, -5.91], [-3.778, 2.182, -5.909], [-8.812, 2.182, -5.911], [-6.295, 2.182, -5.909], [-7.555, 0.001, -5.91], [-1.258, 2.182, -4.367], [-11.33, 2.182, -4.368], [-2.518, -0.0, -4.368], [-10.071, 0.0, -4.368], [-3.777, 2.181, -4.367], [-5.035, -0.0, -4.368], [-6.296, 2.18, -4.367], [-7.554, 0.0, -4.368], [-8.812, 2.18, -4.368], [-5.038, 2.908, -3.854], [-2.518, 2.907, -3.854], [-3.777, 0.728, -3.854], [0.0, 2.91, -3.854], [-1.26, 0.728, -3.854], [-8.813, 0.728, -3.854], [-10.071, -1.453, -3.854], [-6.295, 0.726, -3.854], [-7.555, -1.453, -3.854], [-5.036, 2.907, -2.313], [-2.518, 2.907, -2.313], [-3.777, 0.727, -2.313], [0.0, 2.907, -2.313], [-1.259, 0.727, -2.313], [-8.812, 0.727, -2.313], [-10.071, -1.454, -2.313], [-6.294, 0.727, -2.313], [-7.553, -1.454, -2.313], [-3.777, -0.727, -1.799], [-1.259, 3.634, -1.799], [-2.518, 1.454, -1.799], [-10.071, 1.454, -1.799], [0.0, 1.454, -1.799], [-7.553, 1.454, -1.799], [-8.812, -0.727, -1.799], [-5.036, 1.454, -1.799], [-6.294, -0.727, -1.799], [-3.777, -0.727, -0.257], [-1.259, 3.634, -0.257], [-2.518, 1.454, -0.257], [-10.071, 1.454, -0.257], [0.0, 1.454, -0.257], [-7.553, 1.454, -0.257], [-8.812, -0.727, -0.257], [-5.036, 1.454, -0.257], [-6.294, -0.727, -0.257], [-2.518, 0.0, 0.257], [0.0, 4.361, 0.257], [-1.259, 2.18, 0.257], [-8.812, 2.18, 0.257], [-10.071, 0.0, 0.257], [-6.294, 2.18, 0.257], [-7.553, 0.0, 0.257], [-3.777, 2.18, 0.257], [-5.036, 0.0, 0.257], [-2.518, 0.0, 1.799], [0.0, 4.361, 1.799], [-1.259, 2.18, 1.799], [-8.812, 2.18, 1.799], [-10.071, 0.0, 1.799], [-6.294, 2.18, 1.799], [-7.553, 0.0, 1.799], [-3.777, 2.18, 1.799], [-5.036, 0.0, 1.799], [-1.259, 0.727, 2.313], [-10.071, -1.454, 2.313], [0.0, 2.907, 2.313], [-7.553, -1.454, 2.313], [-8.812, 0.727, 2.313], [-5.036, 2.907, 2.313], [-6.294, 0.727, 2.313], [-2.518, 2.907, 2.313], [-3.777, 0.727, 2.313], [-1.257, 0.727, 3.854], [-10.07, -1.455, 3.854], [0.0, 2.906, 3.854], [-7.552, -1.454, 3.854], [-8.811, 0.726, 3.854], [-5.036, 2.907, 3.854], [-6.294, 0.727, 3.854], [-2.518, 2.907, 3.854], [-3.776, 0.728, 3.854], [-6.295, -0.726, 4.368], [-5.036, 1.454, 4.368], [-2.517, 1.454, 4.367], [-7.553, 1.454, 4.367], [-3.777, -0.726, 4.366], [-8.812, -0.727, 4.367], [-1.259, 3.634, 4.366], [-10.07, 1.453, 4.367], [-11.329, -0.727, 4.368], [-3.776, -0.727, 5.908], [-8.812, -0.728, 5.909], [-5.035, 1.455, 5.91], [-2.517, 1.452, 5.909], [-7.553, 1.454, 5.909], [-1.258, 3.634, 5.908], [-6.293, -0.725, 5.91], [-10.071, 1.453, 5.908], [-11.33, -0.727, 5.91], [-10.071, -0.001, 6.421], [-7.553, 0.0, 6.421], [-8.813, 2.18, 6.422], [-1.26, 2.18, 6.422], [-3.775, 2.18, 6.422], [-6.295, 2.182, 6.422], [-2.517, -0.001, 6.422], [-11.33, 2.18, 6.423], [-5.034, 0.001, 6.421], [-10.071, -0.002, 7.97], [-7.552, 0.001, 7.969], [-5.035, 0.001, 7.97], [-6.293, 2.183, 7.97], [-8.812, 2.18, 7.971], [-1.258, 2.178, 7.97], [-3.776, 2.181, 7.97], [-11.33, 2.179, 7.971], [-2.518, -0.002, 7.971], [-6.294, 0.729, 8.456], [-5.034, 2.909, 8.457], [-10.071, -1.455, 8.457], [-7.553, -1.453, 8.456], [-11.33, 0.725, 8.456], [-2.517, 2.906, 8.456], [-8.812, 0.726, 8.455], [-1.259, 0.725, 8.457], [-3.776, 0.727, 8.456], [-11.33, 0.727, 9.56], [-5.035, 2.909, 9.56], [-6.294, 0.73, 9.559], [-10.071, -1.455, 9.56], [-7.553, -1.454, 9.559], [-8.812, 0.725, 9.558], [-1.258, 0.724, 9.56], [-2.517, 2.906, 9.559], [-3.776, 0.727, 9.56], [-2.476, 3.916, 12.843], [-7.007, -0.445, 12.845], [-9.274, 1.736, 12.845], [-4.742, 1.735, 12.846], [-0.21, 1.735, 12.846], [-2.474, 1.736, 15.149], [-4.74, -0.445, 15.15], [-7.006, 1.736, 15.15], [-9.272, -0.445, 15.15], [-0.208, 3.916, 15.15], [-4.737, 1.734, 17.413], [-2.471, 3.915, 17.412], [-9.269, 1.734, 17.413], [-7.003, -0.446, 17.413], [-0.205, 1.734, 17.413], [-4.738, -0.444, 19.657], [-2.472, 1.737, 19.657], [-9.27, -0.444, 19.658], [-7.004, 1.737, 19.658], [-0.206, 3.917, 19.658], [-4.739, 1.736, 21.902], [-2.473, 3.917, 21.902], [-9.271, 1.736, 21.903], [-7.005, -0.444, 21.903], [-0.208, 1.736, 21.903]]}}, {"contact_face": "(100)", "contact_strains_percent": [4.5, -0.6], "area_angstrom2": 43.9, "formula": "C176H16In15Mg12", "electron_barrier_eV": 4.79, "hole_barrier_eV": 0.51, "interface_energy_J_per_m2": -0.42, "k_mesh": [6, 4, 1], "largest_force_eV_per_angstrom": 0.134, "relaxation_settled": true, "thickest_mixed_layer_angstrom": 0.0, "contact_atoms": 27, "contact_atoms_over_3.6_angstrom_from_the_semiconductors": 27, "structure_from_the_learned_potential": {"lattice_angstrom": [[0.0, 4.361, 0.0], [-10.071, 0.0, 0.0], [3.879, -2.117, 42.091]], "species": ["In", "In", "In", "Mg", "Mg", "Mg", "In", "In", "In", "H", "H", "H", "H", "H", "H", "H", "H", "C", "C", "C", "C", "C", "C", "C", "C", "C", "C", "C", "C", "C", "C", "C", "C", "C", "C", "C", "C", "C", "C", "C", "C", "C", "C", "C", "C", "C", "C", "C", "C", "C", "C", "C", "C", "C", "C", "C", "C", "C", "C", "C", "C", "C", "C", "C", "C", "C", "C", "C", "C", "C", "C", "C", "C", "C", "C", "C", "C", "C", "C", "C", "C", "C", "C", "C", "C", "C", "C", "C", "C", "C", "C", "C", "C", "C", "C", "C", "C", "C", "C", "C", "C", "C", "C", "C", "C", "C", "C", "C", "C", "C", "C", "C", "C", "C", "C", "C", "C", "C", "C", "C", "C", "C", "C", "C", "C", "C", "C", "C", "C", "C", "C", "C", "C", "C", "C", "C", "C", "C", "C", "C", "C", "C", "C", "C", "C", "C", "C", "C", "C", "C", "C", "C", "C", "C", "C", "C", "C", "C", "C", "C", "C", "C", "C", "C", "C", "C", "C", "C", "C", "C", "C", "C", "C", "C", "C", "C", "C", "C", "C", "C", "C", "C", "C", "C", "C", "C", "C", "C", "C", "C", "C", "C", "C", "H", "H", "H", "H", "H", "H", "H", "H", "In", "In", "In", "Mg", "Mg", "Mg", "In", "In", "In", "Mg", "Mg", "Mg", "In", "In", "In", "Mg", "Mg", "Mg"], "cartesian_positions_angstrom": [[-5.837, 3.473, -17.961], [-2.479, 3.472, -17.96], [-9.192, 3.473, -17.964], [-4.171, 1.293, -16.299], [-7.529, 1.292, -16.3], [-0.816, 1.292, -16.302], [-5.853, 3.47, -14.841], [-9.214, 3.47, -14.844], [-2.497, 3.471, -14.839], [-1.258, 2.186, -11.602], [-8.812, 2.189, -11.603], [-7.55, 4.363, -11.597], [-0.003, 0.004, -11.598], [-2.522, 4.36, -11.598], [-3.781, 2.185, -11.598], [-6.292, 2.186, -11.598], [-5.035, 4.359, -11.599], [-1.261, 2.183, -10.502], [-8.812, 2.185, -10.502], [-7.553, 4.366, -10.496], [-0.004, 0.004, -10.498], [-2.52, 4.362, -10.498], [-3.778, 2.183, -10.497], [-6.295, 2.185, -10.498], [-5.037, 4.361, -10.498], [-2.518, 2.909, -10.015], [-0.002, 2.908, -10.017], [-7.553, 2.911, -10.015], [-8.814, 0.73, -10.017], [-1.262, 0.731, -10.02], [-6.293, 0.731, -10.017], [-3.778, 0.728, -10.016], [-5.036, 2.91, -10.012], [-2.516, 2.906, -8.469], [-0.0, 2.906, -8.472], [-7.552, 2.908, -8.469], [-1.261, 0.728, -8.476], [-8.812, 0.727, -8.472], [-3.778, 0.727, -8.47], [-5.032, 2.908, -8.465], [-6.293, 0.728, -8.471], [-7.553, 1.454, -7.955], [-0.001, 1.451, -7.958], [-8.813, 3.635, -7.956], [-6.293, 3.635, -7.956], [-2.518, 1.452, -7.955], [-3.772, 3.635, -7.952], [-1.257, 3.636, -7.957], [-5.035, 1.454, -7.951], [-7.556, 1.451, -6.414], [-0.003, 1.45, -6.418], [-6.294, 3.629, -6.416], [-8.812, 3.63, -6.417], [-2.517, 1.447, -6.416], [-3.773, 3.628, -6.413], [-5.034, 1.448, -6.411], [-1.261, 3.63, -6.418], [-6.295, 2.175, -5.904], [-7.553, 4.357, -5.903], [-8.816, 2.176, -5.905], [-3.773, 2.174, -5.905], [-5.033, -0.007, -5.902], [-0.001, 4.357, -5.906], [-1.261, 2.177, -5.909], [-2.516, 4.357, -5.902], [-6.291, 2.176, -4.366], [-7.555, 0.001, -4.363], [-8.809, 2.183, -4.366], [-5.037, -0.006, -4.362], [-3.774, 2.171, -4.365], [0.0, 4.361, -4.364], [-1.256, 2.176, -4.37], [-2.518, 4.354, -4.362], [-3.778, 0.72, -3.848], [-5.031, 2.9, -3.851], [-1.261, 0.724, -3.849], [-2.516, 2.898, -3.85], [-8.813, 0.73, -3.85], [0.001, 2.906, -3.851], [-6.294, 0.725, -3.849], [-7.547, 2.907, -3.851], [-3.777, 0.727, -2.313], [-5.036, 2.907, -2.313], [-1.259, 0.727, -2.313], [-2.518, 2.907, -2.313], [-8.812, 0.727, -2.313], [0.0, 2.907, -2.313], [-6.294, 0.727, -2.313], [-7.553, 2.907, -2.313], [-2.518, 1.454, -1.799], [-3.777, 3.634, -1.799], [0.0, 1.454, -1.799], [-1.259, 3.634, -1.799], [-7.553, 1.454, -1.799], [-8.812, 3.634, -1.799], [-5.036, 1.454, -1.799], [-6.294, 3.634, -1.799], [-2.518, 1.454, -0.257], [-3.777, 3.634, -0.257], [0.0, 1.454, -0.257], [-1.259, 3.634, -0.257], [-7.553, 1.454, -0.257], [-8.812, 3.634, -0.257], [-5.036, 1.454, -0.257], [-6.294, 3.634, -0.257], [-1.259, 2.18, 0.257], [-2.518, 4.361, 0.257], [-8.812, 2.18, 0.257], [0.0, 4.361, 0.257], [-6.294, 2.18, 0.257], [-7.553, 4.361, 0.257], [-3.777, 2.18, 0.257], [-5.036, 4.361, 0.257], [-1.259, 2.18, 1.799], [-2.518, 4.361, 1.799], [-8.812, 2.18, 1.799], [0.0, 4.361, 1.799], [-6.294, 2.18, 1.799], [-7.553, 4.361, 1.799], [-3.777, 2.18, 1.799], [-5.036, 4.361, 1.799], [0.0, 2.907, 2.313], [-1.259, 0.727, 2.313], [-7.553, 2.907, 2.313], [-8.812, 0.727, 2.313], [-5.036, 2.907, 2.313], [-6.294, 0.727, 2.313], [-2.518, 2.907, 2.313], [-3.777, 0.727, 2.313], [-0.004, 2.905, 3.851], [-1.259, 0.726, 3.849], [-7.557, 2.903, 3.851], [-8.813, 0.726, 3.848], [-5.039, 2.906, 3.851], [-6.295, 0.726, 3.85], [-2.521, 2.908, 3.851], [-3.776, 0.728, 3.848], [-10.071, 1.451, 4.363], [-6.299, 3.633, 4.362], [-5.035, 1.452, 4.364], [-3.78, 3.635, 4.363], [-1.261, 3.634, 4.364], [-7.555, 1.45, 4.366], [-8.816, 3.634, 4.362], [-2.517, 1.454, 4.362], [-0.003, 1.452, 5.901], [-5.039, 1.453, 5.903], [-3.782, 3.631, 5.904], [-8.818, 3.631, 5.903], [-6.298, 3.629, 5.903], [-7.557, 1.452, 5.906], [-1.263, 3.634, 5.904], [-2.522, 1.453, 5.902], [-0.004, 4.361, 6.418], [-2.523, 4.36, 6.418], [-7.557, 4.358, 6.416], [-8.816, 2.177, 6.418], [-1.261, 2.178, 6.413], [-6.297, 2.176, 6.419], [-5.041, 4.361, 6.415], [-3.78, 2.177, 6.417], [-7.554, 4.361, 7.956], [-2.519, -0.003, 7.957], [-0.002, 4.36, 7.958], [-1.262, 2.179, 7.953], [-6.298, 2.179, 7.958], [-8.813, 2.18, 7.956], [-5.035, 4.362, 7.955], [-3.782, 2.182, 7.956], [-1.261, 0.726, 8.47], [-3.777, 0.728, 8.468], [-5.04, 2.909, 8.468], [-8.812, 0.727, 8.469], [-6.295, 0.726, 8.471], [-7.555, 2.908, 8.469], [-2.521, 2.904, 8.468], [-0.002, 2.904, 8.466], [-1.257, 0.727, 10.016], [-5.036, 2.908, 10.014], [-3.776, 0.725, 10.014], [-6.293, 0.727, 10.016], [-8.812, 0.726, 10.015], [-7.552, 2.911, 10.015], [0.002, 2.907, 10.012], [-2.518, 2.906, 10.014], [0.001, 1.454, 10.505], [-8.812, 3.634, 10.502], [-2.517, 1.453, 10.501], [-1.258, 3.632, 10.501], [-6.294, 3.634, 10.505], [-7.552, 1.456, 10.497], [-5.034, 1.455, 10.499], [-3.776, 3.632, 10.503], [0.001, 1.453, 11.605], [-8.807, 3.637, 11.604], [-2.517, 1.453, 11.602], [-1.26, 3.634, 11.602], [-6.289, 3.637, 11.606], [-7.548, 1.455, 11.598], [-5.036, 1.457, 11.6], [-3.778, 3.633, 11.604], [-5.31, 1.357, 14.707], [-1.937, 1.356, 14.728], [-8.669, 1.358, 14.749], [-3.628, 3.538, 16.165], [-6.98, 3.538, 16.184], [-0.272, 3.538, 16.2], [-5.305, 1.354, 17.834], [-1.954, 1.354, 17.845], [-8.662, 1.354, 17.856], [-6.983, 3.539, 19.413], [-0.275, 3.539, 19.419], [-3.632, 3.539, 19.406], [-5.308, 1.357, 20.981], [-8.665, 1.357, 20.989], [-1.954, 1.357, 20.985], [-6.99, 3.538, 22.56], [-0.278, 3.538, 22.563], [-3.634, 3.538, 22.558]]}, "structure_relaxed_in_r2scan": {"lattice_angstrom": [[0.0, 4.361, 0.0], [-10.071, 0.0, 0.0], [3.897, -2.11, 42.151]], "species": ["In", "In", "In", "Mg", "Mg", "Mg", "In", "In", "In", "H", "H", "H", "H", "H", "H", "H", "H", "C", "C", "C", "C", "C", "C", "C", "C", "C", "C", "C", "C", "C", "C", "C", "C", "C", "C", "C", "C", "C", "C", "C", "C", "C", "C", "C", "C", "C", "C", "C", "C", "C", "C", "C", "C", "C", "C", "C", "C", "C", "C", "C", "C", "C", "C", "C", "C", "C", "C", "C", "C", "C", "C", "C", "C", "C", "C", "C", "C", "C", "C", "C", "C", "C", "C", "C", "C", "C", "C", "C", "C", "C", "C", "C", "C", "C", "C", "C", "C", "C", "C", "C", "C", "C", "C", "C", "C", "C", "C", "C", "C", "C", "C", "C", "C", "C", "C", "C", "C", "C", "C", "C", "C", "C", "C", "C", "C", "C", "C", "C", "C", "C", "C", "C", "C", "C", "C", "C", "C", "C", "C", "C", "C", "C", "C", "C", "C", "C", "C", "C", "C", "C", "C", "C", "C", "C", "C", "C", "C", "C", "C", "C", "C", "C", "C", "C", "C", "C", "C", "C", "C", "C", "C", "C", "C", "C", "C", "C", "C", "C", "C", "C", "C", "C", "C", "C", "C", "C", "C", "C", "C", "C", "C", "C", "C", "H", "H", "H", "H", "H", "H", "H", "H", "In", "In", "In", "Mg", "Mg", "Mg", "In", "In", "In", "Mg", "Mg", "Mg", "In", "In", "In", "Mg", "Mg", "Mg"], "cartesian_positions_angstrom": [[-5.85, 3.465, -17.916], [-2.492, 3.465, -17.916], [-9.206, 3.465, -17.918], [-4.175, 1.285, -16.206], [-7.532, 1.286, -16.208], [-0.818, 1.285, -16.208], [-5.856, 3.467, -14.736], [-9.211, 3.467, -14.739], [-2.496, 3.465, -14.736], [-1.255, 2.182, -11.613], [-8.812, 2.182, -11.617], [-7.554, 4.358, -11.616], [0.003, 0.004, -11.615], [-2.515, 4.362, -11.616], [-3.779, 2.186, -11.618], [-6.292, 2.182, -11.615], [-5.033, 4.361, -11.615], [-1.259, 2.18, -10.51], [-8.812, 2.181, -10.513], [-7.553, 4.362, -10.513], [0.0, 0.003, -10.511], [-2.516, 4.363, -10.512], [-3.777, 2.183, -10.514], [-6.293, 2.18, -10.511], [-5.035, 4.362, -10.511], [-2.517, 2.909, -10.027], [-0.001, 2.91, -10.027], [-7.552, 2.908, -10.028], [-8.811, 0.727, -10.026], [-1.259, 0.728, -10.026], [-6.294, 0.727, -10.027], [-3.775, 0.728, -10.027], [-5.036, 2.909, -10.027], [-2.516, 2.909, -8.478], [0.001, 2.909, -8.476], [-7.551, 2.909, -8.479], [-1.258, 0.727, -8.478], [-8.811, 0.728, -8.478], [-3.775, 0.729, -8.478], [-5.034, 2.908, -8.478], [-6.296, 0.727, -8.478], [-7.555, 1.456, -7.966], [0.001, 1.455, -7.966], [-8.81, 3.636, -7.966], [-6.293, 3.633, -7.963], [-2.516, 1.456, -7.965], [-3.774, 3.636, -7.965], [-1.257, 3.636, -7.964], [-5.035, 1.454, -7.966], [-7.554, 1.454, -6.424], [-0.0, 1.454, -6.423], [-6.294, 3.633, -6.422], [-8.812, 3.634, -6.424], [-2.517, 1.452, -6.423], [-3.775, 3.633, -6.423], [-5.035, 1.455, -6.423], [-1.26, 3.631, -6.423], [-6.295, 2.178, -5.907], [-7.554, 4.36, -5.908], [-8.813, 2.18, -5.909], [-3.775, 2.179, -5.91], [-5.034, -0.0, -5.908], [-0.001, 4.36, -5.91], [-1.26, 2.179, -5.91], [-2.517, 4.361, -5.911], [-6.294, 2.181, -4.364], [-7.552, 0.0, -4.365], [-8.811, 2.18, -4.366], [-5.035, 0.001, -4.364], [-3.776, 2.181, -4.365], [0.002, 4.361, -4.365], [-1.259, 2.182, -4.366], [-2.516, 4.362, -4.366], [-3.777, 0.728, -3.851], [-5.035, 2.907, -3.851], [-1.256, 0.728, -3.851], [-2.519, 2.908, -3.851], [-8.81, 0.727, -3.852], [0.002, 2.907, -3.852], [-6.294, 0.727, -3.85], [-7.553, 2.907, -3.851], [-3.777, 0.727, -2.313], [-5.036, 2.907, -2.313], [-1.259, 0.727, -2.313], [-2.518, 2.907, -2.313], [-8.812, 0.727, -2.313], [0.0, 2.907, -2.313], [-6.294, 0.727, -2.313], [-7.553, 2.907, -2.313], [-2.518, 1.454, -1.799], [-3.777, 3.634, -1.799], [0.0, 1.454, -1.799], [-1.259, 3.634, -1.799], [-7.553, 1.454, -1.799], [-8.812, 3.634, -1.799], [-5.036, 1.454, -1.799], [-6.294, 3.634, -1.799], [-2.518, 1.454, -0.257], [-3.777, 3.634, -0.257], [0.0, 1.454, -0.257], [-1.259, 3.634, -0.257], [-7.553, 1.454, -0.257], [-8.812, 3.634, -0.257], [-5.036, 1.454, -0.257], [-6.294, 3.634, -0.257], [-1.259, 2.18, 0.257], [-2.518, 4.361, 0.257], [-8.812, 2.18, 0.257], [0.0, 4.361, 0.257], [-6.294, 2.18, 0.257], [-7.553, 4.361, 0.257], [-3.777, 2.18, 0.257], [-5.036, 4.361, 0.257], [-1.259, 2.18, 1.799], [-2.518, 4.361, 1.799], [-8.812, 2.18, 1.799], [0.0, 4.361, 1.799], [-6.294, 2.18, 1.799], [-7.553, 4.361, 1.799], [-3.777, 2.18, 1.799], [-5.036, 4.361, 1.799], [0.0, 2.907, 2.313], [-1.259, 0.727, 2.313], [-7.553, 2.907, 2.313], [-8.812, 0.727, 2.313], [-5.036, 2.907, 2.313], [-6.294, 0.727, 2.313], [-2.518, 2.907, 2.313], [-3.777, 0.727, 2.313], [0.001, 2.907, 3.852], [-1.259, 0.728, 3.851], [-7.553, 2.908, 3.852], [-8.812, 0.726, 3.851], [-5.035, 2.907, 3.852], [-6.295, 0.727, 3.851], [-2.517, 2.907, 3.851], [-3.776, 0.726, 3.851], [-10.07, 1.454, 4.366], [-6.294, 3.634, 4.365], [-5.035, 1.454, 4.366], [-3.776, 3.633, 4.365], [-1.258, 3.635, 4.364], [-7.553, 1.455, 4.366], [-8.812, 3.634, 4.365], [-2.518, 1.454, 4.366], [-0.0, 1.453, 5.909], [-5.037, 1.452, 5.91], [-3.778, 3.634, 5.909], [-8.812, 3.634, 5.91], [-6.295, 3.634, 5.91], [-7.554, 1.453, 5.91], [-1.259, 3.633, 5.909], [-2.518, 1.453, 5.91], [-0.001, 4.36, 6.423], [-2.518, 4.36, 6.422], [-7.553, 4.361, 6.424], [-8.813, 2.18, 6.424], [-1.259, 2.179, 6.422], [-6.294, 2.18, 6.424], [-5.036, 4.361, 6.423], [-3.778, 2.18, 6.422], [-7.553, 4.361, 7.966], [-2.517, 0.002, 7.964], [0.001, 4.361, 7.966], [-1.259, 2.181, 7.965], [-6.295, 2.182, 7.966], [-8.812, 2.18, 7.966], [-5.035, 4.359, 7.965], [-3.775, 2.18, 7.965], [-1.258, 0.727, 8.477], [-3.776, 0.727, 8.477], [-5.034, 2.906, 8.478], [-8.812, 0.726, 8.478], [-6.294, 0.727, 8.477], [-7.554, 2.908, 8.479], [-2.518, 2.909, 8.477], [0.0, 2.908, 8.478], [-1.258, 0.728, 10.026], [-5.036, 2.908, 10.027], [-3.777, 0.727, 10.026], [-6.296, 0.726, 10.026], [-8.811, 0.726, 10.026], [-7.554, 2.908, 10.028], [0.002, 2.907, 10.027], [-2.517, 2.908, 10.026], [0.002, 1.453, 10.513], [-8.812, 3.635, 10.515], [-2.517, 1.454, 10.509], [-1.258, 3.634, 10.513], [-6.294, 3.634, 10.514], [-7.554, 1.452, 10.514], [-5.038, 1.454, 10.509], [-3.776, 3.633, 10.513], [0.002, 1.454, 11.617], [-8.812, 3.637, 11.618], [-2.514, 1.456, 11.614], [-1.258, 3.636, 11.616], [-6.293, 3.634, 11.617], [-7.554, 1.45, 11.618], [-5.037, 1.456, 11.614], [-3.774, 3.632, 11.616], [-5.307, 1.355, 14.653], [-1.948, 1.355, 14.652], [-8.664, 1.355, 14.651], [-3.628, 3.535, 16.11], [-6.985, 3.535, 16.11], [-0.271, 3.535, 16.112], [-5.31, 1.354, 17.825], [-1.951, 1.355, 17.826], [-8.667, 1.354, 17.825], [-6.988, 3.535, 19.401], [-0.274, 3.535, 19.402], [-3.631, 3.535, 19.4], [-5.309, 1.355, 21.029], [-8.666, 1.355, 21.032], [-1.952, 1.355, 21.031], [-6.987, 3.535, 22.658], [-0.273, 3.535, 22.659], [-3.63, 3.535, 22.657]]}}, {"contact_face": "(111)", "contact_strains_percent": [1.9, -4.1], "area_angstrom2": 43.9, "formula": "C160H16In14Mg12", "electron_barrier_eV": 4.82, "hole_barrier_eV": 0.48, "interface_energy_J_per_m2": -0.36, "k_mesh": [6, 4, 1], "largest_force_eV_per_angstrom": 0.191, "relaxation_settled": true, "thickest_mixed_layer_angstrom": 0.0, "contact_atoms": 26, "contact_atoms_over_3.6_angstrom_from_the_semiconductors": 26, "structure_from_the_learned_potential": {"lattice_angstrom": [[0.0, 4.361, 0.0], [-10.071, 0.0, 0.0], [-1.473, -2.012, 39.542]], "species": ["Mg", "Mg", "In", "In", "Mg", "Mg", "In", "In", "H", "H", "H", "H", "H", "H", "H", "H", "C", "C", "C", "C", "C", "C", "C", "C", "C", "C", "C", "C", "C", "C", "C", "C", "C", "C", "C", "C", "C", "C", "C", "C", "C", "C", "C", "C", "C", "C", "C", "C", "C", "C", "C", "C", "C", "C", "C", "C", "C", "C", "C", "C", "C", "C", "C", "C", "C", "C", "C", "C", "C", "C", "C", "C", "C", "C", "C", "C", "C", "C", "C", "C", "C", "C", "C", "C", "C", "C", "C", "C", "C", "C", "C", "C", "C", "C", "C", "C", "C", "C", "C", "C", "C", "C", "C", "C", "C", "C", "C", "C", "C", "C", "C", "C", "C", "C", "C", "C", "C", "C", "C", "C", "C", "C", "C", "C", "C", "C", "C", "C", "C", "C", "C", "C", "C", "C", "C", "C", "C", "C", "C", "C", "C", "C", "C", "C", "C", "C", "C", "C", "C", "C", "C", "C", "C", "C", "C", "C", "C", "C", "C", "C", "C", "C", "C", "C", "C", "C", "C", "C", "C", "C", "C", "C", "C", "C", "C", "C", "H", "H", "H", "H", "H", "H", "H", "H", "In", "In", "Mg", "Mg", "In", "In", "Mg", "Mg", "In", "In", "Mg", "Mg", "In", "In", "Mg", "Mg", "In", "In"], "cartesian_positions_angstrom": [[-6.981, 0.616, -17.798], [-1.944, 2.798, -17.793], [-5.0, 2.797, -16.753], [-10.035, 0.618, -16.745], [-8.079, 2.798, -15.62], [-3.044, 0.62, -15.621], [-6.028, 0.613, -14.82], [-0.993, 2.8, -14.809], [-3.769, 2.177, -11.604], [-10.072, 0.002, -11.602], [-5.037, 4.36, -11.602], [-2.519, 4.358, -11.603], [-1.258, 2.177, -11.598], [-8.807, 2.184, -11.604], [-6.301, 2.178, -11.602], [-7.552, 4.367, -11.604], [-3.773, 2.179, -10.503], [-0.005, 0.003, -10.502], [-2.518, -0.001, -10.502], [-5.034, 4.359, -10.502], [-1.261, 2.18, -10.499], [-8.814, 2.182, -10.503], [-7.556, 4.361, -10.504], [-6.293, 2.18, -10.502], [-8.815, 0.727, -10.015], [-6.295, 0.725, -10.017], [-3.774, 0.725, -10.019], [-1.263, 0.728, -10.02], [-10.073, 2.909, -10.013], [-5.033, 2.904, -10.016], [-7.552, 2.906, -10.016], [-2.518, 2.909, -10.018], [-8.811, 0.725, -8.469], [-6.293, 0.726, -8.471], [-7.554, 2.907, -8.468], [-3.774, 0.724, -8.473], [-1.259, 0.726, -8.477], [-0.005, 2.906, -8.469], [-2.52, 2.907, -8.472], [-5.034, 2.909, -8.473], [-7.552, 1.452, -7.957], [-8.817, 3.632, -7.959], [-3.777, 3.632, -7.958], [-6.292, 3.632, -7.958], [-1.262, 3.635, -7.96], [-2.516, 1.452, -7.96], [-5.033, 1.454, -7.957], [-0.001, 1.451, -7.961], [-1.259, 3.634, -6.422], [-2.518, 1.455, -6.422], [-8.814, 3.633, -6.419], [-5.036, 1.456, -6.415], [-3.776, 3.631, -6.422], [-7.553, 1.449, -6.418], [-10.071, 1.457, -6.423], [-6.294, 3.634, -6.419], [-1.259, 2.181, -5.909], [-10.073, 0.004, -5.911], [-5.032, -0.0, -5.908], [-2.518, 0.001, -5.912], [-3.774, 2.18, -5.906], [-6.297, 2.181, -5.902], [-7.554, 4.356, -5.904], [-8.811, 2.178, -5.906], [-1.259, 2.179, -4.365], [-10.07, 4.364, -4.37], [-5.035, 0.003, -4.366], [-2.52, -0.0, -4.371], [-7.552, 4.364, -4.365], [-3.781, 2.179, -4.366], [-6.297, 2.181, -4.361], [-8.812, 2.18, -4.364], [-3.775, 0.727, -3.848], [-5.037, 2.91, -3.851], [-1.261, 0.724, -3.85], [-2.52, 2.907, -3.852], [-8.811, 0.726, -3.849], [0.0, 2.91, -3.851], [-6.294, 0.727, -3.849], [-7.555, 2.911, -3.85], [-3.777, 0.727, -2.313], [-5.036, 2.907, -2.313], [-1.259, 0.727, -2.313], [-2.518, 2.907, -2.313], [-8.812, 0.727, -2.313], [0.0, 2.907, -2.313], [-6.294, 0.727, -2.313], [-7.553, 2.907, -2.313], [-2.518, 1.454, -1.799], [-3.777, 3.634, -1.799], [0.0, 1.454, -1.799], [-1.259, 3.634, -1.799], [-7.553, 1.454, -1.799], [-8.812, 3.634, -1.799], [-5.036, 1.454, -1.799], [-6.294, 3.634, -1.799], [-2.518, 1.454, -0.257], [-3.777, 3.634, -0.257], [0.0, 1.454, -0.257], [-1.259, 3.634, -0.257], [-7.553, 1.454, -0.257], [-8.812, 3.634, -0.257], [-5.036, 1.454, -0.257], [-6.294, 3.634, -0.257], [-1.259, 2.18, 0.257], [-2.518, 4.361, 0.257], [-8.812, 2.18, 0.257], [0.0, 4.361, 0.257], [-6.294, 2.18, 0.257], [-7.553, 4.361, 0.257], [-3.777, 2.18, 0.257], [-5.036, 4.361, 0.257], [-1.259, 2.18, 1.799], [-2.518, 4.361, 1.799], [-8.812, 2.18, 1.799], [0.0, 4.361, 1.799], [-6.294, 2.18, 1.799], [-7.553, 4.361, 1.799], [-3.777, 2.18, 1.799], [-5.036, 4.361, 1.799], [0.0, 2.907, 2.313], [-1.259, 0.727, 2.313], [-7.553, 2.907, 2.313], [-8.812, 0.727, 2.313], [-5.036, 2.907, 2.313], [-6.294, 0.727, 2.313], [-2.518, 2.907, 2.313], [-3.777, 0.727, 2.313], [0.002, 2.905, 3.851], [-1.257, 0.725, 3.849], [-7.556, 2.904, 3.849], [-8.81, 0.72, 3.849], [-5.037, 2.912, 3.849], [-6.295, 0.722, 3.852], [-2.516, 2.904, 3.848], [-3.778, 0.727, 3.852], [-8.811, 3.629, 4.364], [-6.298, 3.629, 4.361], [-7.555, 1.452, 4.363], [-2.515, 1.451, 4.36], [-5.037, 1.457, 4.36], [0.003, 1.45, 4.359], [-1.258, 3.631, 4.359], [-3.774, 3.632, 4.361], [-7.552, 1.452, 5.907], [-6.289, 3.631, 5.901], [-8.81, 3.63, 5.905], [-5.04, 1.451, 5.903], [-2.524, 1.45, 5.901], [-1.263, 3.632, 5.901], [-0.007, 1.449, 5.9], [-3.776, 3.629, 5.904], [-6.295, 2.18, 6.419], [-7.549, -0.004, 6.414], [-2.521, -0.002, 6.416], [-5.033, 4.359, 6.418], [-3.78, 2.176, 6.415], [-8.818, 2.174, 6.41], [-1.265, 2.177, 6.412], [-0.001, -0.004, 6.413], [-5.034, -0.004, 7.96], [-6.292, 2.18, 7.958], [-3.776, 2.178, 7.957], [-7.555, 0.001, 7.957], [-8.811, 2.182, 7.953], [-2.522, 0.001, 7.956], [-1.26, 2.181, 7.955], [-0.002, -0.001, 7.954], [-3.78, 0.725, 8.444], [-5.033, 2.905, 8.445], [-6.294, 0.724, 8.434], [-10.071, 2.906, 8.437], [-7.552, 2.907, 8.438], [-1.261, 0.726, 8.436], [-8.814, 0.728, 8.436], [-2.519, 2.908, 8.44], [-6.294, 0.72, 9.534], [-3.785, 0.721, 9.544], [-5.039, 2.911, 9.546], [-10.072, 2.902, 9.536], [-7.55, 2.912, 9.538], [-2.515, 2.901, 9.539], [-8.813, 0.729, 9.537], [-1.263, 0.726, 9.537], [-5.938, 0.782, 12.689], [-0.896, 2.963, 12.706], [-3.887, 2.964, 13.499], [-8.92, 0.783, 13.513], [-6.961, 2.96, 14.625], [-1.925, 0.779, 14.63], [-4.98, 0.782, 15.67], [-10.013, 2.963, 15.681], [-3.048, 2.96, 16.664], [-8.079, 0.78, 16.666], [-6.15, 2.964, 17.689], [-1.116, 0.784, 17.694], [-4.197, 0.782, 18.709], [-9.233, 2.962, 18.712], [-7.28, 0.785, 19.73], [-2.246, 2.965, 19.733], [-5.347, 2.962, 20.752], [-0.315, 0.782, 20.755]]}, "structure_relaxed_in_r2scan": {"lattice_angstrom": [[0.0, 4.361, 0.0], [-10.071, 0.0, 0.0], [-1.543, -2.019, 39.528]], "species": ["Mg", "Mg", "In", "In", "Mg", "Mg", "In", "In", "H", "H", "H", "H", "H", "H", "H", "H", "C", "C", "C", "C", "C", "C", "C", "C", "C", "C", "C", "C", "C", "C", "C", "C", "C", "C", "C", "C", "C", "C", "C", "C", "C", "C", "C", "C", "C", "C", "C", "C", "C", "C", "C", "C", "C", "C", "C", "C", "C", "C", "C", "C", "C", "C", "C", "C", "C", "C", "C", "C", "C", "C", "C", "C", "C", "C", "C", "C", "C", "C", "C", "C", "C", "C", "C", "C", "C", "C", "C", "C", "C", "C", "C", "C", "C", "C", "C", "C", "C", "C", "C", "C", "C", "C", "C", "C", "C", "C", "C", "C", "C", "C", "C", "C", "C", "C", "C", "C", "C", "C", "C", "C", "C", "C", "C", "C", "C", "C", "C", "C", "C", "C", "C", "C", "C", "C", "C", "C", "C", "C", "C", "C", "C", "C", "C", "C", "C", "C", "C", "C", "C", "C", "C", "C", "C", "C", "C", "C", "C", "C", "C", "C", "C", "C", "C", "C", "C", "C", "C", "C", "C", "C", "C", "C", "C", "C", "C", "C", "H", "H", "H", "H", "H", "H", "H", "H", "In", "In", "Mg", "Mg", "In", "In", "Mg", "Mg", "In", "In", "Mg", "Mg", "In", "In", "Mg", "Mg", "In", "In"], "cartesian_positions_angstrom": [[-6.949, 0.621, -17.754], [-1.914, 2.801, -17.754], [-4.986, 2.801, -16.646], [-10.021, 0.621, -16.647], [-8.111, 2.801, -15.542], [-3.076, 0.621, -15.544], [-6.08, 0.621, -14.725], [-1.045, 2.802, -14.727], [-3.776, 2.18, -11.615], [-10.073, -0.001, -11.618], [-5.037, 4.362, -11.614], [-2.517, 4.359, -11.616], [-1.257, 2.178, -11.617], [-8.816, 2.182, -11.621], [-6.294, 2.182, -11.618], [-7.554, 4.365, -11.615], [-3.775, 2.179, -10.512], [-0.002, 0.001, -10.515], [-2.518, -0.0, -10.513], [-5.035, 4.363, -10.51], [-1.258, 2.178, -10.514], [-8.816, 2.18, -10.518], [-7.557, 4.361, -10.513], [-6.293, 2.181, -10.515], [-8.816, 0.728, -10.027], [-6.296, 0.727, -10.027], [-3.775, 0.727, -10.025], [-1.26, 0.727, -10.024], [-10.072, 2.908, -10.029], [-5.034, 2.908, -10.031], [-7.556, 2.905, -10.031], [-2.516, 2.906, -10.027], [-8.81, 0.726, -8.478], [-6.294, 0.723, -8.479], [-7.553, 2.905, -8.482], [-3.776, 0.728, -8.476], [-1.254, 0.728, -8.476], [-0.001, 2.909, -8.481], [-2.52, 2.906, -8.479], [-5.036, 2.905, -8.482], [-7.551, 1.453, -7.965], [-8.811, 3.632, -7.966], [-3.779, 3.634, -7.967], [-6.295, 3.63, -7.966], [-1.261, 3.633, -7.967], [-2.515, 1.453, -7.964], [-5.037, 1.453, -7.966], [0.004, 1.457, -7.964], [-1.26, 3.633, -6.424], [-2.517, 1.452, -6.422], [-8.81, 3.636, -6.424], [-5.034, 1.456, -6.423], [-3.777, 3.634, -6.425], [-7.553, 1.457, -6.423], [-10.07, 1.45, -6.422], [-6.293, 3.636, -6.425], [-1.257, 2.179, -5.911], [-10.072, -0.003, -5.908], [-5.034, 0.002, -5.91], [-2.518, -0.002, -5.91], [-3.775, 2.181, -5.911], [-6.293, 2.183, -5.911], [-7.551, 4.364, -5.91], [-8.813, 2.182, -5.911], [-1.261, 2.184, -4.368], [-10.069, 4.363, -4.366], [-5.034, 0.001, -4.367], [-2.517, 0.005, -4.367], [-7.552, 4.359, -4.368], [-3.776, 2.183, -4.369], [-6.294, 2.18, -4.368], [-8.813, 2.18, -4.369], [-3.777, 0.731, -3.853], [-5.036, 2.908, -3.854], [-1.257, 0.73, -3.854], [-2.519, 2.912, -3.854], [-8.809, 0.727, -3.854], [-0.0, 2.909, -3.855], [-6.294, 0.727, -3.854], [-7.554, 2.906, -3.854], [-3.777, 0.727, -2.313], [-5.036, 2.907, -2.313], [-1.259, 0.727, -2.313], [-2.518, 2.907, -2.313], [-8.812, 0.727, -2.313], [0.0, 2.907, -2.313], [-6.294, 0.727, -2.313], [-7.553, 2.907, -2.313], [-2.518, 1.454, -1.799], [-3.777, 3.634, -1.799], [0.0, 1.454, -1.799], [-1.259, 3.634, -1.799], [-7.553, 1.454, -1.799], [-8.812, 3.634, -1.799], [-5.036, 1.454, -1.799], [-6.294, 3.634, -1.799], [-2.518, 1.454, -0.257], [-3.777, 3.634, -0.257], [0.0, 1.454, -0.257], [-1.259, 3.634, -0.257], [-7.553, 1.454, -0.257], [-8.812, 3.634, -0.257], [-5.036, 1.454, -0.257], [-6.294, 3.634, -0.257], [-1.259, 2.18, 0.257], [-2.518, 4.361, 0.257], [-8.812, 2.18, 0.257], [0.0, 4.361, 0.257], [-6.294, 2.18, 0.257], [-7.553, 4.361, 0.257], [-3.777, 2.18, 0.257], [-5.036, 4.361, 0.257], [-1.259, 2.18, 1.799], [-2.518, 4.361, 1.799], [-8.812, 2.18, 1.799], [0.0, 4.361, 1.799], [-6.294, 2.18, 1.799], [-7.553, 4.361, 1.799], [-3.777, 2.18, 1.799], [-5.036, 4.361, 1.799], [0.0, 2.907, 2.313], [-1.259, 0.727, 2.313], [-7.553, 2.907, 2.313], [-8.812, 0.727, 2.313], [-5.036, 2.907, 2.313], [-6.294, 0.727, 2.313], [-2.518, 2.907, 2.313], [-3.777, 0.727, 2.313], [-0.0, 2.908, 3.854], [-1.261, 0.726, 3.854], [-7.553, 2.91, 3.853], [-8.813, 0.729, 3.854], [-5.036, 2.905, 3.854], [-6.296, 0.726, 3.854], [-2.518, 2.906, 3.854], [-3.776, 0.725, 3.855], [-8.812, 3.636, 4.364], [-6.293, 3.634, 4.368], [-7.554, 1.456, 4.365], [-2.518, 1.454, 4.368], [-5.036, 1.451, 4.368], [-0.003, 1.454, 4.367], [-1.26, 3.633, 4.368], [-3.778, 3.632, 4.366], [-7.558, 1.453, 5.908], [-6.294, 3.631, 5.91], [-8.812, 3.633, 5.906], [-5.037, 1.454, 5.911], [-2.519, 1.453, 5.91], [-1.256, 3.633, 5.91], [-0.002, 1.453, 5.91], [-3.774, 3.634, 5.909], [-6.298, 2.177, 6.422], [-7.553, -0.001, 6.424], [-2.515, -0.0, 6.425], [-5.034, 4.359, 6.421], [-3.777, 2.181, 6.422], [-8.815, 2.181, 6.424], [-1.261, 2.179, 6.423], [0.002, -0.0, 6.426], [-5.041, 0.0, 7.968], [-6.296, 2.179, 7.97], [-3.776, 2.179, 7.97], [-7.554, -0.005, 7.973], [-8.813, 2.177, 7.972], [-2.518, -0.0, 7.973], [-1.255, 2.179, 7.972], [0.0, 0.001, 7.974], [-3.78, 0.725, 8.452], [-5.036, 2.907, 8.452], [-6.298, 0.727, 8.456], [-10.069, 2.908, 8.457], [-7.554, 2.903, 8.461], [-1.259, 0.726, 8.459], [-8.81, 0.725, 8.46], [-2.516, 2.906, 8.453], [-6.299, 0.726, 9.559], [-3.779, 0.724, 9.554], [-5.038, 2.907, 9.555], [-10.069, 2.908, 9.56], [-7.555, 2.905, 9.564], [-2.511, 2.905, 9.556], [-8.813, 0.724, 9.563], [-1.258, 0.727, 9.562], [-5.859, 0.782, 12.659], [-0.824, 2.962, 12.659], [-3.828, 2.962, 13.469], [-8.864, 0.782, 13.472], [-6.952, 2.962, 14.576], [-1.917, 0.782, 14.576], [-4.983, 0.782, 15.684], [-10.019, 2.962, 15.684], [-3.027, 2.962, 16.701], [-8.063, 0.782, 16.702], [-6.136, 2.963, 17.721], [-1.101, 0.782, 17.722], [-4.218, 0.782, 18.729], [-9.253, 2.963, 18.729], [-7.335, 0.782, 19.738], [-2.3, 2.963, 19.737], [-5.41, 2.963, 20.755], [-0.375, 0.782, 20.756]]}}], "notes_on_the_results": {"notes": ["at hole barriers under 0.59 eV the Fermi level is inside r²SCAN's own valence band, whose holes may hold the barrier up", "the search could add or remove atoms at the chemical potentials given, as if from a reservoir, and the interface energy includes what that gained; had the two crystals been their only source, with pure elements left over, the same cells would give −0.33 J/m², or less if those elements reacted in turn"]}, "run_times": ["structure search with the learned potential PET-MAD, 7 runs (178 to 256 atoms): 891 to 1,931 s each on 16 vCPUs (AMD EPYC, Intel Xeon).", "r²SCAN relaxation in our DFT code, 4 runs (202 to 256 atoms): 345 to 1,117 s each on 16 vCPUs (AMD EPYC, Intel Xeon).", "r²SCAN single point in our DFT code, 4 runs (202 to 256 atoms): 263 to 804 s each on 16 vCPUs (AMD EPYC, Intel Xeon)."]}